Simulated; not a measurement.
{"formula": "YbIr2", "space_group": "Fd-3m", "property": "magnetic ground state among collinear orders", "method": {"name": "r²SCAN", "program": "dft", "known_error": "On compounds of Ce, Yb and the actinides in our tests, it told rightly whether a magnet has a net moment or is an antiferromagnet in 29 of 41, and gave moments to 30 of 43 that have no magnetic order."}, "notes": ["The moments are spins alone, and a site's is that within a sphere whose radius is about 0.4 of its atom's shortest bond.", "The values with spin–orbit coupling rest on a further run, with no atom moved and the spins started along c. All the others leave it out.", "r²SCAN binds trivalent Yb too weakly, by about 0.6 eV for each Yb atom beyond its usual error, and divalent YbCl₂ by 0.4, in our tests against measurement. It also puts Yb's filled 4f levels too high, which narrows the gap of a compound of divalent Yb or closes it."], "caution": "Some of these results are doubtful; see the notes after them.", "values": {"magnetic_order": "antiferromagnetic", "kind_of_order_is_decided_in_this_method": true, "net_moment_μB_per_formula_unit": 0.0, "site_moments_μB": {"Yb": [0.43, -0.43]}, "with_spin_orbit": {"sizes_of_spin_moments_μB": {"Yb": 0.23}}, "without_it_on_the_same_k_points": {"sizes_of_spin_moments_μB": {"Yb": 0.43}}, "list_of_orders": [{"order": "the ground state's order (spins opposed in 3/4 of the Yb–Yb pairs at 3.25 Å)", "energy_meV_per_magnetic_atom": -21}, {"order": "spins opposed in half of the Yb–Yb pairs at 3.25 Å (0.3 μB on Yb)", "energy_meV_per_magnetic_atom": -2.0}, {"order": "spins opposed in 1/4 of the Yb–Yb pairs at 3.25 Å", "energy_meV_per_magnetic_atom": -1.6}, {"order": "parallel spins (0.3 μB on Yb)", "energy_meV_per_magnetic_atom": 0}, {"order": "spins opposed in all of the Yb–Yb pairs at 3.25 Å (0.2 μB on Yb)", "energy_meV_per_magnetic_atom": 1.8}]}, "structure": {"origin_choice": 2, "cell": {"a": 7.498}, "sites": [["Yb", "8a", 0.125, 0.125, 0.125], ["Ir", "16d", 0.5, 0.5, 0.5]], "relaxed_in": "r²SCAN", "starting_structure": "a measured one from the Crystallography Open Database"}, "ground_state": {"method": "r²SCAN", "program": "dft", "energy_above_hull_meV_per_atom": 0}, "notes_on_the_results": {"notes": ["By their coarse meshes of k-points, the list's energies can be several meV off.", "Spins are opposed in 3/4 of the Yb–Yb pairs at 3.25 Å. The spins form (111) layers 1.1 to 3.2 Å apart, two up and two down. DFT often gives a metal weak moments that the real one lacks, so this one's may not be real.", "This is the lowest state found from six collinear starts. The list's distances and energies, per Yb, are from rougher runs with fewer k-points, on the structure relaxed from parallel spins. With the full k-points, and relaxed only where that promised a gain, this state lies 19.6 meV per Yb below parallel spins. Relaxing this order promised next to no gain, so its structure is the one to which the parallel start relaxed. The list leaves out the state without moments, which lies at +1.8.", "Spin–orbit coupling takes the ground state's density of states at the Fermi level from 1.95 to 2.89 per eV per atom. So large a change may come from a sharp peak, and is then unreliable."]}}